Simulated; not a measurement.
{"property": "capture of carriers at a defect's level", "host": "hafnon, HfSiO₄", "formula": "HfSiO4", "space_group": "I4_1/amd", "defect": "Zn on a site of Hf", "symbol": "Zn_Hf", "level": "(0/-1)", "method": "Every value is calculated by DFT, and not measured, in our plane-wave PAW DFT code. Each is under its method's name: the screened hybrid HSE06; DD-r²SCAN, which is r²SCAN with a share of 1/ε∞ = 0.269 of unscreened exact exchange; the middle-range hybrid HISS; or plain r²SCAN, whose gap is too narrow. The cell has 180 sites, on r²SCAN's lattice, with one mean-value k-point and smooth cutoffs centred on 510 eV (HSE06 and HISS) and 540 eV (DD-r²SCAN and r²SCAN). Each charge's start came from a search of many sites, shapes and spins in r²SCAN and HSE06. HSE06 relaxed those starts. To find two states that a downhill path joins, one charge's structure is then given the other charge and relaxed. Each method relaxed both states at those spins, and followed each along the line through the minima, with closed shells kept unpolarised. Lower electronic states were searched for at both minima's structures, and not at the other points. The points take a looser SCF tolerance than the default, which moved a test's energy by under 0.2 meV. Where the carrier leaves its orbital on the defect, the difference of the two curves is extended as a straight line. Levels have Kumagai and Oba's correction (Phys. Rev. B 89, 195205), and count from that method's own band edges. The ions beyond the cell are added, as a second vibration that a point charge displaces, to the relaxation energies, Huang–Rhys factors, light, barriers and cross-sections. Cross-sections follow Alkauskas, Yan and Van de Walle (Phys. Rev. B 90, 075202), on each method's anharmonic curves. All take HSE06's electron–phonon coupling with the bands within 26 meV of the edge, uncorrected for the cell's charge, and a point charge's Sommerfeld factor at HSE06's harmonic mean mass. That analysis is by our own code. There is no spin–orbit coupling, dispersion term, vibrational entropy or narrowing of the gap by vibrations.", "lab_check": {"result": "This kind missed most of the marks that were set before it was compared with measurements. Only its levels passed. The figures are HSE06's, mostly for Si, Ge and GaN, and no gate oxide or silicon nitride was checked.", "levels": "Passed in HSE06 and DD-r²SCAN, and missed in the other two. 55 of 57 were found, and missed by 0.13 eV on average (10% of the gap), and by up to 0.67. DD-r²SCAN's missed by 0.13, HISS's by 0.18 and r²SCAN's by 0.28. Differences within a host missed by 0.14 eV, which is 90% of their mean size, though those over 0.2 eV had the right sign in 93% of pairs. The only three in oxides (Ga₂O₃ and ZnO) were all about 0.4 eV too shallow (34 to 71% of their depth). HSE06's gaps of GaN and AlN are 8% too narrow, and the other hybrids' 5 to 16% too wide. Oxides' gaps may be further off.", "relaxation_energies": "Missed. 20 were too large by 0.17 eV on average (53% of the measured mean), as an offset and not a factor, and the other hybrids' were larger still. In GaN about 0.07 eV of that comes from how the measured ones are defined. Changes within a host were good to 28%, and those over 0.1 eV had the right sign in 96% of pairs. Ten phonon energies were 37% too low, largely as they leave out the ions beyond the cell.", "light": "Missed. All 16 energies were too low, by 0.45 eV on average (17%; DD-r²SCAN's missed by 12% and HISS's by 11%) and by up to 1.3 in ZnO, though changes over 0.2 eV within a host all had the right sign. Ten widths in GaN were within 11% on average, but their order was unreliable.", "cross_sections": "Missed badly. 30 of 44 got a value. The 16 that release under three times their relaxation energy were off by a median factor of 10, and by up to 10⁵. The other 14 were off by a median factor of about 6,000, and by up to 10¹⁰ or more, nearly all too low, as were all 7 at attractive centres.", "barriers": "Missed. The cross-sections' own had a value for only 11, which missed by 0.02 eV on average, or as much as their size. Of the 16 classical barriers on the curves, 8 were under 0.1 eV, and the rest were 0.12 to 2.3 eV. So a high barrier or a small cross-section here doesn't show that the real capture is slow."}, "known_error": "A random sample, of 69 levels of 25 defects, was repeated in HSE06 in a cell about twice as large, at one k-point. In gaps over 2 eV the levels moved by 0.3% of the gap on average, the relaxation energies by 1.5% of their mean and the barriers by 5% of theirs. In narrower gaps those were 1.3%, 7% and 27%, the last mostly in a few cases. Cross-sections typically moved under twofold, but at worst by over 10⁵ (in Ge). By the later, fuller set of those repeats, about one in nine distances between the minima, and one in seven Huang–Rhys factors, moved by 10% or more. Searching 26 crossings in all coordinates changed their barriers by about 20% of their mean, and lowered 5 by over 0.1 eV. In a small cell, VASP's HSE06 repeated 172 sums of the two relaxation energies to 0.3% of their mean in the wider gaps, and to 0.5% in the narrower. In one more it ended in another electronic state, and was 55% higher. A barrier that rests on an extended curve is rough. Searching 47 defects again, with three times the random moves, found a state that was over 0.1 eV lower at 5 of their 154 stable charges (3%), all in oxides.", "definitions": "Q is the mass-weighted distance along the straight line from the higher charge's minimum (x = 0) to the lower's (x = 1). A charge's relaxation energy is its energy at the other's structure above its own minimum. Its phonon energy is from the cell's curvature along Q about that minimum, and its Huang–Rhys factor counts the phonons in its relaxation. A barrier on the curves is the least classical energy at which the two states meet, with the carrier at its band's edge. Tunnelling or a crossing off the line can make a real activation energy far lower, and a repulsive centre's field adds to it. Marcus's is (released − λ)²/4λ, for the mean relaxation energy λ, where the two are within twofold. A capture is inverted if it releases more than the final charge's relaxation energy. Light's energies are vertical ones, between the level and that band's edge. They're given where they lie in the gap and both charges keep the carrier on the defect, and don't show that it glows. A width is at half height, for a Gaussian. It takes one vibration along the line for all those in the cell, and so is narrower than they would give wherever soft and stiff ones both take part. A cross-section is for direct capture by many phonons alone, into one final structure, and is the coefficient over √(3kT/m), with the density-of-states mass. It leaves out capture through excited or hydrogen-like states, other vibrations, Auger capture and light, so a real one can be far larger. The carrier is taken to be in its band, though many oxides trap holes by themselves. A host's atom between the sites, with an empty site beside it, has sometimes just swung aside by about 1 Å, with its bonds whole. A small v is a vacancy.", "notes_with_values_in_HSE06_unless_they_name_another_method": ["Some of these results are doubtful; see the notes after them."], "band_gap_eV": {"HSE06": 7.24, "DD-r²SCAN": 8.59, "HISS": 8.21, "r²SCAN": 5.99}, "level_above_valence_band_eV": {"HSE06": 1.47, "DD-r²SCAN": 1.9, "HISS": 2.01, "r²SCAN": 0.07}, "distance_between_the_minima_u½Å": {"HSE06": 6.27, "DD-r²SCAN": 6.35, "HISS": 6.39, "r²SCAN": 6.64}, "longest_move_of_an_atom_Å": {"HSE06": 0.89, "DD-r²SCAN": 0.9, "HISS": 0.91, "r²SCAN": 0.93}, "part_of_each_relaxation_energy_from_ions_beyond_the_cell_eV": 0.31, "states": [{"charge": 0, "net_spin_μB": 0, "structure_in_HSE06": "One Zn lies 0.35 Å from an 8-fold site of Hf, with 6 O at 1.99 to 2.26 Å. Of the host's other atoms, these have drawn together: O–O from 2.83 to 1.45 Å.", "relaxation_is_a_rough_one_from_an_extended_curve_in": "r²SCAN", "relaxation_energy_eV": {"HSE06": 2.25, "DD-r²SCAN": 2.76, "HISS": 3.3, "r²SCAN": 0.48}, "phonon_energy_meV": {"HSE06": 85, "DD-r²SCAN": 86, "HISS": 92, "r²SCAN": 75}, "Huang_Rhys_factor": {"HSE06": 26.0, "DD-r²SCAN": 32.0, "HISS": 36.0, "r²SCAN": 5.5}}, {"charge": -1, "net_spin_μB": 1, "structure_in_HSE06": "One Zn lies on an 8-fold site of Hf, with 8 O at 1.99 to 2.49 Å.", "relaxation_energy_eV": {"HSE06": 4.74, "DD-r²SCAN": 5.15, "HISS": 5.35, "r²SCAN": 4.63}, "phonon_energy_meV": {"HSE06": 29, "DD-r²SCAN": 31, "HISS": 32, "r²SCAN": 34}, "Huang_Rhys_factor": {"HSE06": 160.0, "DD-r²SCAN": 160.0, "HISS": 160.0, "r²SCAN": 130.0}}], "electron_capture": {"reaction": "Zn_Hf(0) + e⁻ → Zn_Hf(-1)", "centre": "neutral", "energy_released_eV": {"HSE06": 5.77, "DD-r²SCAN": 6.68, "HISS": 6.2, "r²SCAN": 5.92}, "barrier_rests_on_an_extended_curve_in": "HSE06, DD-r²SCAN, HISS and r²SCAN", "barrier_on_the_curves_eV": {"DD-r²SCAN": "0.2 to 0.3, by where the extension begins", "HISS": 0.07, "r²SCAN": "0.1 to 0.3, by where the extension begins"}, "Marcus's_barrier_eV": {"DD-r²SCAN": 0.47, "HISS": 0.2}, "emitted_light_eV": {"HSE06": 1.04, "DD-r²SCAN": 1.53, "HISS": 0.85, "r²SCAN": 1.29}, "its_width_at_0_K_eV": {"DD-r²SCAN": 1.15}, "doubts_on_the_cross_section": "In HSE06 and HISS the curves cross close to the minimum at which the coupling was taken, where a coupling that is linear in the move vanishes, so the cross-section may be off tenfold or more, mostly by being too small.", "direct_multiphonon_cross_section_at_300_K_cm²": {"HSE06": 4.3e-16, "HISS": 5.4e-16}, "its_range_among_the_hybrids_in_decades": 0.1, "in_HSE06": {"coupling_eV_per_u½Å": 0.11, "coupling_taken_at": "Zn_Hf(0)", "Sommerfeld_factor_at_300_K": 1.0, "coefficient_at_300_K_cm³_per_s": 2e-09, "cross_section_cm²": {"150 K": 5.3e-16, "450 K": 4.4e-16}, "its_activation_energy_near_300_K_eV": 0.0}}, "hole_capture": {"reaction": "Zn_Hf(-1) + h⁺ → Zn_Hf(0)", "centre": "attractive", "energy_released_eV": {"HSE06": 1.47, "DD-r²SCAN": 1.9, "HISS": 2.01, "r²SCAN": 0.07}, "barrier_rests_on_an_extended_curve_in": "r²SCAN", "barrier_on_the_curves_eV": {"r²SCAN": "0.1 to 0.4, by where the extension begins"}, "Marcus's_barrier_eV": {"DD-r²SCAN": 0.27, "HISS": 0.31}, "absorbed_light_that_frees_the_carrier_eV": {"HSE06": 6.21, "DD-r²SCAN": 7.05, "HISS": 7.36, "r²SCAN": 4.7}, "doubts_on_the_cross_section": "An attractive centre often captures much faster through its hydrogen-like states.", "direct_multiphonon_cross_section_at_300_K_cm²": {"HSE06": 2.9e-19, "DD-r²SCAN": 1.7e-19, "HISS": 2e-22}, "its_range_among_the_hybrids_in_decades": 3.2, "in_HSE06": {"coupling_eV_per_u½Å": 0.021, "coupling_taken_at": "Zn_Hf(0)", "Sommerfeld_factor_at_300_K": 21.0, "coefficient_at_300_K_cm³_per_s": 1.8e-12, "cross_section_cm²": {"150 K": "under 1e-24", "450 K": 3.4e-17}, "its_activation_energy_near_300_K_eV": 0.37}}, "agreement_between_methods": {"the_level_lies": {"in the gap's lower half": "HSE06, DD-r²SCAN, HISS and r²SCAN"}, "the_lower_barrier_on_the_curves_is": {"the electron's": "HSE06 and HISS"}, "the_electron's_capture_is": {"inverted": "HSE06, DD-r²SCAN, HISS and r²SCAN"}, "the_hole's_capture_is": {"not inverted": "HSE06, DD-r²SCAN, HISS and r²SCAN"}, "range_of_λ_among_the_hybrids_as_percent_of_its_mean": 21}, "atoms_in_HSE06": {"orbital_that_takes_the_carrier": "By Löwdin's projections at x = 0.5 and one k-point, which can make like atoms differ, it has 39% on O5 (mostly p) and 30% on O7 (mostly p), and 3% on the half of the atoms that is furthest from the defect.", "bonds_and_near_distances_that_change_most_Å_from_0_to_-1": ["O5–O7 1.450 → 2.860", "Hf1–O5 3.261 → 2.392", "O9–Hf3 2.587 → 2.137", "Hf2–O7 2.392 → 2.029", "O6–Zn1 2.264 → 2.465", "Hf1–O9 2.131 → 2.325"], "columns": "atom | place at x = 0, in Å from the defect's middle | move to x = 1, in Å | moments at x = 0 and 1, in μB | Bader charges likewise", "nearest_atoms": ["Zn1 | 0.00 0.00 0.00 | 0.02 0.10 0.17 | 0.00 0.00 | 1.48 1.49", "O1 | -1.88 0.13 0.65 | -0.04 -0.03 -0.01 | 0.00 0.00 | -1.53 -1.53", "O2 | 0.23 -2.01 -0.13 | 0.01 0.04 0.00 | 0.00 0.01 | -1.53 -1.53", "O3 | -1.05 0.09 -1.80 | 0.01 0.01 0.03 | 0.00 0.00 | -1.54 -1.54", "O4 | 0.18 2.20 -0.08 | 0.05 -0.03 -0.05 | 0.00 0.01 | -1.52 -1.53", "O5 | 1.72 0.51 1.30 | 0.55 -0.41 -0.57 | 0.00 0.78 | -0.84 -0.92", "O6 | 1.50 0.10 -1.70 | 0.03 0.00 -0.09 | 0.00 0.00 | -1.53 -1.54", "O7 | 0.82 1.17 2.23 | -0.58 0.21 0.06 | 0.00 0.02 | -0.85 -1.53", "O8 | 0.14 -1.28 2.34 | 0.09 0.11 -0.05 | 0.00 0.02 | -1.55 -1.53", "Hf1 | 3.52 0.11 -1.39 | -0.02 -0.01 0.07 | 0.00 0.00 | 2.84 2.84", "Si1 | 3.31 0.19 1.89 | 0.28 -0.09 -0.10 | 0.00 0.03 | 3.29 3.29", "Hf2 | 0.24 3.43 1.70 | -0.03 -0.10 0.03 | 0.00 0.00 | 2.84 2.84", "O9 | 4.26 0.12 0.61 | 0.46 -0.01 0.05 | 0.00 0.02 | -1.56 -1.54", "Hf3 | 6.82 0.11 0.26 | 0.00 0.00 -0.01 | 0.00 0.00 | 2.85 2.85"]}, "curves_in_HSE06": {"columns": "x | Q in u½Å | the cell's energy in eV above its own minimum, of Zn_Hf(0) | of Zn_Hf(-1). Brackets mark a point that the curve leaves out, as one charge's electrons are changing their state there or before it, and a dash one that wasn't obtained.", "points": ["-0.23 | -1.44 | 2.664 | –", "-0.18 | -1.14 | 1.448 | –", "-0.13 | -0.81 | 0.625 | (6.299)", "-0.09 | -0.59 | 0.298 | (5.814)", "0.00 | 0.00 | 0.000 | 4.430", "0.12 | 0.78 | 0.297 | 2.568", "0.25 | 1.57 | 0.865 | 1.410", "0.38 | 2.35 | 1.404 | 0.783", "0.50 | 3.13 | 1.764 | 0.450", "0.62 | 3.92 | 1.922 | 0.274", "0.75 | 4.70 | 1.947 | 0.171", "0.88 | 5.49 | 1.931 | 0.062", "1.00 | 6.27 | 1.940 | 0.000", "1.20 | 7.51 | (2.143) | 0.199", "1.34 | 8.40 | (2.531) | 0.624", "1.49 | 9.37 | (3.291) | 1.439", "1.64 | 10.28 | – | 2.657"]}, "host_crystal": {"primitive_cell_Å": ["3.2906 3.2906 2.9854", "-3.2906 -3.2906 2.9854", "3.2906 -3.2906 -2.9854"], "supercell_matrix": [[3, 1, 1], [-1, 0, 2], [-2, -3, -2]], "nearest_image_Å": 13.7, "means_over_directions_in_r²SCAN": {"optical_permittivity": 3.72, "static_permittivity": 11.6, "mean_longitudinal_optical_phonon_meV": 95}, "masses_of_one_band_and_valley_in_HSE06": {"electron": {"density_of_states": 6.1, "harmonic_mean": 2.6}, "hole": {"density_of_states": 3.6, "harmonic_mean": 2.3}}}, "notes_on_the_results": {"notes_with_values_in_HSE06_unless_they_name_another_method": ["In r²SCAN the search's lowest Zn_Hf(0) had a net spin of 2 μB, but that method's values here are at HSE06's spin.", "At the other charge's structure Zn_Hf(0) has a lower electronic state than the one whose values are given: by 0.77 eV in HSE06 (net spin 2 μB), 1.32 eV in DD-r²SCAN (net spin 0 μB) and 1.44 eV in HISS (net spin 0 μB).", "This Zn_Hf(-1) lies 0.10 eV above the lowest that was found at that charge, and so is metastable. The level between the two charges' lowest states is at 1.37 eV from the valence band's edge.", "Zn_Hf(-1) is never the lowest charge (a negative U), by at least 0.15 eV: 0 and -2 are equal at 1.22 eV from the valence band's edge.", "In HSE06, DD-r²SCAN and HISS an atom moves by over 0.6 Å, so one straight vibration describes the change only roughly.", "In r²SCAN Zn_Hf(-1) has a partly filled level, so its values are less sure.", "In r²SCAN a curve has a hump between the minima, so the straight line is a poor path, and its barriers, phonon energies and cross-sections may be far off."]}, "run_times": ["HSE06 relaxation and search for lower electronic states in our DFT code, 4 runs (180 atoms): 30 to 100 s each on one H100.", "HSE06 in our DFT code: both charges' relaxations, the points of both curves, and the searches for lower electronic states (180 atoms): 357 s on one H100.", "HSE06 relaxation of the perfect supercell, and band edges in the primitive cell, in our DFT code (180 atoms): 23 s on one H200.", "HSE06 electron–phonon couplings with the band edges in our DFT code (180 atoms): 121 s on one H100.", "DD-r²SCAN in our DFT code: both charges' relaxations, the points of both curves, and the searches for lower electronic states (180 atoms): 458 s on one H100.", "DD-r²SCAN relaxation of the perfect supercell, and band edges in the primitive cell, in our DFT code (180 atoms): 21 s on one H200.", "HISS in our DFT code: both charges' relaxations, the points of both curves, and the searches for lower electronic states (180 atoms): 476 s on one H100.", "HISS relaxation of the perfect supercell, and band edges in the primitive cell, in our DFT code (180 atoms): 57 s on one H200.", "r²SCAN in our DFT code: both charges' relaxations, the points of both curves, and the searches for lower electronic states (180 atoms): 1,937 s on 32 vCPUs (AMD EPYC 9755).", "r²SCAN relaxation of the perfect supercell, and band edges in the primitive cell, in our DFT code (180 atoms): 29 s on 32 vCPUs (AMD EPYC)."]}